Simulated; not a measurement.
{"formula": "Ca5As3H", "space_group": "P6_3/mcm", "property": "spin–orbit splittings at the band edges", "method": {"name": "r²SCAN with spin–orbit coupling", "program": "dft", "known_error": "In our tests on 11 semiconductors with no atom heavier than tellurium, r²SCAN's split-off energies were typically 5% under the measured ones (in Carrier and Wei, arXiv:cond-mat/0403409), while its gaps are usually too narrow, and its spin splittings have had only one test against measurement (Sakano et al., arXiv:1205.3005)."}, "notes": ["The bands, and so the gap, were made self-consistent with spin–orbit coupling, with no atom moved.", "The crystal has an inversion, which with time reversal keeps every level twofold, so no band's spins are split.", "Coordinates of k are in the reciprocal axes of the conventional cell."], "structure": {"cell": {"a": 8.441, "c": 6.655}, "sites": [["Ca", "4d", "1/3", "2/3", 0], ["Ca", "6g", 0.2476, 0, 0.25], ["As", "6g", 0.6094, 0, 0.25], ["H", "2b", 0, 0, 0]], "relaxed_in": "r²SCAN", "starting_structure": "a calculated one from the Open Quantum Materials Database"}, "values": {"r²SCAN_gap_without_the_coupling_eV": 0.83, "r²SCAN_gap_with_the_coupling_eV": 0.83, "valence_top_at": "Γ", "conduction_bottom_at": "near k = (0.29, 0.27, 0)", "valence_spin_splitting_meV": 0, "valence_spin_splitting_coefficient_α_eV_Å": 0, "conduction_spin_splitting_meV": 0, "conduction_spin_splitting_coefficient_α_eV_Å": 0}, "ground_state": {"method": "r²SCAN", "program": "dft", "energy_above_hull_meV_per_atom": 0, "magnetic_order": "none"}, "notes_on_the_results": {"notes": ["Without the coupling, neither edge is a threefold level that lies clear of the other bands, so no split-off energy is given.", "The remaining notes are on the crystal's structure and ground state.", "At its size, the gap in r²SCAN is typically 20 to 40% too narrow, by our tests, and can be under half the real one."]}, "run_times": {"this_property": ["r²SCAN+SOC single point with band energies (18 atoms, 4×4×4 k-mesh, with a search for the band edges over many further k-points): 26 s on 16 vCPUs (Intel Xeon)."]}}